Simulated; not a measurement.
{"formula": "CeBePuN3", "space_group": "P2_1/m", "property": "plasma frequency and Fermi velocity", "method": {"name": "r²SCAN", "program": "The DFT code and BoltzTraP2 26.3.1", "known_error": "In our tests on 28 metals, its plasma frequencies missed the measured ones by 13% in the median and were mostly too high, most of all in the magnets Fe and FeSn, at 1.7 and 2.6 times the measured."}, "notes": ["BoltzTraP2 interpolated the bands from 910 irreducible k-points. The sums over the Fermi surface are at 300 K, without spin–orbit coupling. The plasma frequency is Drude's, unscreened. All electrons are taken to have one mean free path λ, which isn't calculated. Correlations that make electrons heavier are left out.", "In reality an actinide's 5f bands are much changed by spin–orbit coupling and by correlation, which are left out, so these figures are only a rough guide wherever those bands reach the Fermi level.", "These are the figures of the magnetic order that is given, and can change much with that order.", "Where Ce's 4f states lie at the Fermi level, their correlation can make the real velocity and plasma frequency far lower.", "The remaining notes are on the crystal's structure and ground state.", "r²SCAN leaves the 4f electron of trivalent Ce at the Fermi level, which can make an insulator a metal. A partly filled 4f shell has several states in r²SCAN, and a calculation can end in one that is up to 0.1 eV per atom above the lowest.", "A partly filled 5f shell has several states in r²SCAN, and a calculation can end in one that is up to 0.1 eV per atom above the lowest, with another gap and another ranking of the magnetic orders. In our tests, r²SCAN's volumes for metals with moments on plutonium ran from 6% too small to 10% too large.", "The ground state's moments on plutonium are the spins alone, without the orbital moments that spin–orbit coupling brings. The real moments on plutonium, and their order, may be quite different, and in many such metals they vanish.", "DFT can miss strong correlation in the 5f bands of plutonium, so the real states at the Fermi level may be quite different.", "r²SCAN can give a metal moments that are too large, or that the real one lacks, and can choose the wrong order."], "caution": "The crystal's structure or ground state is in some doubt; see the notes after the results.", "values": {"plasma_frequency_eV": 1.09, "rms_fermi_velocity_1e5_m_per_s": 0.86, "resistivity_times_mean_free_path_1e-16_ohm_m2": 40.9, "lowest_plasma_frequency_eV": 0.63, "highest_plasma_frequency_eV": 1.62, "resistivity_times_mean_free_path_along_best_axis_1e-16_ohm_m2": 18.9, "resistivity_times_mean_free_path_along_worst_axis_1e-16_ohm_m2": 105, "spin_polarisation_of_current_percent": 73}, "structure": {"cell": {"a": 6.9, "b": 3.32, "c": 7.249, "beta": 99.06}, "sites": [["Ce", "2e", 0.2085, 0.25, 0.1694], ["Be", "2e", 0.595, 0.25, 0.0746], ["Pu", "2e", 0.189, 0.25, 0.6533], ["N", "2e", 0.4965, 0.25, 0.8466], ["N", "2e", 0.8472, 0.25, 0.1186], ["N", "2e", 0.8549, 0.25, 0.5975]], "relaxed_in": "r²SCAN", "starting_structure": "a calculated one from the Alexandria database"}, "ground_state": {"method": "r²SCAN", "program": "dft", "energy_above_hull_meV_per_atom": 66, "magnetic_order": "ferromagnetic", "kind_of_order_is_decided_in_this_method": false}, "notes_on_the_results": {"notes": ["The plasma frequency is 1.62 eV along b, 0.75 at 2° from the normal to the ab plane and 0.63 at 2° from a, with a root mean square of 1.09.", "The resistivity times λ is 18.9 × 10⁻¹⁶ Ω m² along b, 92.2 at 7° from [101] and 105 at 10° from [10−1], with a harmonic mean of 40.9.", "The mean plasma frequency is 1.01 eV for the majority spin and 0.40 eV for the minority spin, which add in squares. In these sums the two spins have 0.83 and 0.02 states per eV and atom, with root-mean-square velocities of 0.81 and 2.20 × 10⁵ m/s. With one relaxation time, the current's spin polarisation is 73%, in favour of the majority spin.", "The remaining notes are on the crystal's structure and ground state.", "The magnetic order is undecided, since the lowest states are too close to rank with confidence."]}, "run_times": {"this_property": ["r²SCAN single point with band energies, 6 runs (12 atoms, 576 k-points, spin-polarised): from 2.3 min to 9.3 min (both of those: bands at 320 k-points) on 16 vCPUs (Intel Xeon), summing to 26 min.", "BoltzTraP2, band interpolation and Boltzmann transport, 3 runs (12 atoms, 8 bands): from 3 s (130 irreducible k-points) to 6 s (910 irreducible k-points) on 4 vCPUs, summing to 12 s.", "Together these used 7.1 vCPU-hours."]}}